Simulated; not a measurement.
{"formula": "AsIF3", "space_group": "Pc", "property": "optical response and colour of a metal", "method": {"name": "r²SCAN+rVV10", "program": "dft", "known_error": "In our tests on 21 metals, its reflectance near 633 nm missed the measured one by 4 percentage points in the median, but by 19 to 28 in copper, TiN and AuAl₂, and in an earlier test by 38 in VN."}, "notes": ["The spectrum is that of independent particles, without local fields or spin–orbit coupling. The free electrons' damping isn't calculated, but taken as 0.1 eV. The transitions between bands are smeared by 0.1 eV, and their lifetimes, which would smooth peaks and dips, are left out.", "A reflectance is a flat surface's at normal incidence, and the colour is that of its mirror reflection in daylight. They and ε are means over polarisations. The film is free-standing and has that mean ε, and the sunlight is AM1.5G. The sphere is far smaller than the wavelength, and a value for a range is a mean over photon energy.", "Local fields would change ε most for light polarised perpendicular to its chains.", "The lowest plasmon is taken as the first energy at which ε₁ rises through zero with an ε₂ under 2, or under 5 if that zero is sharp. The strongest peak of energy loss can lie far higher."], "caution": "The crystal's structure or ground state is in some doubt; see the notes after the results.", "values": {"unscreened_plasma_energy_of_free_electrons_eV": 3.66, "least_unscreened_plasma_energy_over_polarisations_eV": 0.01, "polarisation_of_plasmon_and_onset": "in the direction in which the crystal conducts best", "lowest_plasmon_eV": 4.59, "interband_onset_eV": 1.63, "width_of_clear_window_above_plasmon_eV": 2.08, "reflectance_percent": {"450 nm": 18, "550 nm": 22, "633 nm": 21, "650 nm": 21}, "permittivity_at_633_nm": {"ε1": 0.19, "ε2": 1.6}, "interband_ε2": {"0.5 eV": 0.02, "0.75 eV": 0.06, "1 eV": 0.06, "1.25 eV": 0.07, "1.5 eV": 0.11, "2 eV": 1.4, "3 eV": 0.69, "5 eV": 0.15}, "colour_CIELAB": {"L*": 54, "a*": -3, "b*": 6, "C*": 7}, "sunlight_absorbed_by_an_opaque_piece_percent": 63, "daylight_through_a_10_nm_film_percent": 87, "width_of_hyperbolic_range_eV": 1.54, "absorption_of_a_small_sphere_in_water_um2_per_um3": {"400 to 700 nm": 23, "700 to 1350 nm": 13}, "mean_interband_ε2_from_800_to_2500_nm": 0.07}, "structure": {"cell": {"a": 4.672, "b": 10.008, "c": 5.803, "beta": 128.65}, "sites": [["As", "2a", 0, 0.161, 0], ["I", "2a", 0.0054, 0.5242, -0.0177], ["F", "2a", 0.3483, 0.1911, -0.0241], ["F", "2a", 0.6498, 0.1924, 0.6265], ["F", "2a", 0.9978, -0.0099, 0.95]], "relaxed_in": "r²SCAN+rVV10", "starting_structure": "a calculated one from the Alexandria database"}, "ground_state": {"method": "r²SCAN+rVV10", "program": "dft", "energy_above_hull_meV_per_atom": 45, "magnetic_order": "none"}, "notes_on_the_results": {"notes": ["The free electrons' plasma energy is 3.66 eV (5.8 along c, 2.6 perpendicular to the bc plane and 0.0 along b). The plasmon is given for light polarised in the direction in which the crystal conducts best. That polarisation's ε₁ first rises through zero at 3.26 eV, but with an ε₂ of 2.2 that is too damped to count as a plasmon. With such a loss a zero counts only if its width is under a fifth of its energy, and this one's width is 1.37 eV. The lowest zero that is sharp, or has little loss, is the plasmon at 4.59 eV.", "Up to 8 eV, the mean ε₂ of the transitions between bands has local peaks of 1.4 at 2.0 eV, 1.3 at 3.6 eV and 3.1 at 6.8 eV. For light polarised in the direction in which the crystal conducts best, the ε₂ of the transitions between bands first reaches 1 at 1.63 eV. It stays under 1 from the plasmon up to 6.67 eV, which is a clear window of 2.08 eV.", "At 633 nm, by axis, ε is −3.8 + 4.4i along c, 1.2 + 0.34i perpendicular to the bc plane and 3.2 + 0.01i along b. Depending on the polarisation, the reflectance runs from 1 to 55%, a contrast of 54 points.", "Between 0.5 and 5 eV, a small sphere of it in water absorbs with its most prominent peak at 4.09 eV, where its cross-section for each volume is 107 μm² per μm³ and ε is −3.0 + 1.1i for the polarisation that absorbs most. The sphere's plasmon needs ε₁ near −3.5 and a small ε₂.", "From 0.3 eV, the lowest energy that is looked at, to 1.84 eV the crystal is hyperbolic: ε₁ is negative for one polarisation and positive for another, and in both larger in size than ε₂. The loss matters least at 1.24 eV, where ε is −17 + 1.9i along c and 3.1 + 0.00i along b. Its upper end is set by the negative ε₁, and just beyond it ε is −3.9 + 4.0i along c. The next widest such range is from 4.00 to 4.54 eV.", "The remaining notes are on the crystal's structure and ground state.", "The crystal's relaxation moved far from the starting structure.", "The crystal's structure is within 0.1 Å of space group Aem2.", "In our runs, under 1% of the halogen-rich crystals that began from a measured structure were metals without moments. So the real crystal may distort, split its valences or take moments, and have a gap, though HSE06 seldom opened one in such a metal's own structure."]}, "run_times": {"this_property": ["r²SCAN+rVV10 single point with independent-particle optics (10 atoms, 288 k-points, 72-point k-mesh for the optics, 115 bands, k·p interpolation between the k-points): 76 s on 16 vCPUs (Intel Xeon)."]}}